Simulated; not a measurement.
{"formula": "Tl9SmTe6", "space_group": "I4/m", "property": "refractive index and optical absorption", "method": {"name": "r²SCAN+rVV10 by independent particles, moved to HSE06's gap, without excitons, local fields, phonons or spin–orbit coupling", "program": "Our DFT code (and our DFT code for the ground state's spin–orbit coupling)"}, "notes": ["Coordinates of k are in the reciprocal axes of the conventional cell.", "The remaining notes are on the crystal's structure and ground state.", "Sm is calculated as trivalent, with its 4f electrons held in the core, so their moment and levels are left out. Its PAW file is pslibrary's, regenerated with an added f projector that was set by agreement with VASP.", "Sm's empty 4f level may really lie below the conduction band, and narrow the gap.", "Without spin–orbit coupling, a narrow gap in r²SCAN+rVV10 of a compound of Sb, Te, Hg or Tl can be too wide as well as too narrow.", "With spin–orbit coupling a gap in r²SCAN+rVV10 is usually too narrow, so it needn't be nearer the real one than the gap without."], "caution": "Some of these results are doubtful; see the notes after them.", "values": {"refractive_index_at_long_wavelengths": 3.94, "electronic_permittivity": 15.5, "refractive_index_at_589_nm": 5.37, "refractive_index_at_589_nm_by_polarisation": {"across c": 5.29, "along c": 5.52}, "birefringence_at_long_wavelengths": 0.055, "birefringence_at_589_nm": 0.225, "abbe_number": null, "onset_of_direct_absorption_at_1_per_μm_eV": 1.42, "onset_above_band_gap_eV": 0.68, "onset_of_direct_absorption_at_10_per_μm_eV": 1.68, "direct_absorption_at_589_nm_per_μm": 44, "efficiency_of_an_ideal_solar_cell_0.5_μm_thick_by_direct_absorption_percent": 13.9}, "structure": {"cell": {"a": 8.895, "c": 13.179}, "sites": [["Tl", "2a", 0, 0, 0], ["Tl", "16i", 0.1382, 0.3445, 0.1602], ["Sm", "2b", 0, 0, 0.5], ["Te", "4e", 0, 0, 0.2626], ["Te", "8h", 0.1748, 0.6511, 0]], "relaxed_in": "r²SCAN+rVV10", "starting_structure": "a calculated one from the Materials Project"}, "ground_state": {"method": "r²SCAN+rVV10", "program": "Our DFT code, and our DFT code for spin–orbit coupling", "energy_above_hull_meV_per_atom": 0, "magnetic_order_without_4f_moments": "none"}, "notes_on_the_results": {"notes": ["Every transition is moved up by 0.10 eV, which makes the least direct gap 1.07 eV, as in HSE06. The band gap in HSE06 is 0.73 eV, and without phonons nothing is absorbed between the two.", "The transition across r²SCAN+rVV10's least direct gap, at a point near k = (0, 0, 0.27), is forbidden or nearly so: its Kane energy 2|p|²/m is under 0.01 eV. The first transition at that point whose mean Kane energy is 1 eV or more lies 0.96 eV higher.", "Direct absorption that is under 1 per μm, but can still matter in a thick piece, begins at the least direct gap of 1.07 eV.", "Some polarisation reaches 1 per μm at 1.37 eV, and at 1.45 eV all of them do, a spread of 0.08 eV. By axis, it is first reached at 1.37 eV across c and 1.45 eV along c.", "Up to 8 eV, the mean ε₂, smoothed, has a peak of 26 at 2.8 eV.", "Light of 589 nm lies above the direct gap, so the index there is the real part of a complex one, which we haven't tested and which can change fast with the wavelength. The mean index doesn't rise from 656 nm to 486, where it is 5.63 and 4.52, so it has no Abbe number.", "The mean indices, the absorption, its onsets and the efficiency are from n and k averaged over the three principal polarisations, whose permittivities are the eigenvalues of the complex tensor. The electronic permittivity is the mean of those eigenvalues in the static limit, and so needn't be the mean index squared. At 589 nm the three polarisations have indices of 5.29, 5.29 and 5.52, and coefficients 4πk/λ of 48, 48 and 36 per μm. Where the polarisations differ much, a real film or powder can be far from their mean, depending on its grains' size and orientation.", "Sunlight (AM1.5G) offers 58.7 mA/cm² above the band gap of 0.73 eV, of which a film 500 nm thick on a mirror, with no reflection at its front, absorbs 34.2 by direct transitions. With only the radiative loss of a perfect absorber with that gap, a film's efficiency would be 13.9%. With so indirect a gap a real film also absorbs with a phonon's help, as silicon does, and could be far more efficient.", "With Tl, spin–orbit coupling could lower the edge by anything from almost nothing to about 1.2 eV, depending on which states form it. If p, d or f levels of Tl and Te form a band edge, spin–orbit coupling mixes them, which can brighten a weak or forbidden transition, though not one that parity forbids, and can shrink the spread between polarisations. The 4f electrons of Sm are held in the core, so every transition from or to them is missing, and the real crystal can absorb light below these onsets.", "Spin–orbit coupling, which is left out, may take much of so narrow a gap or invert it, which would make this spectrum's edge false.", "The onsets share the error of HSE06's gap. We have no test on a narrow gap among heavy atoms with 4f electrons in the core, and in our tests on 56 compounds of Tl, Pb or Bi, HSE06 without spin–orbit coupling missed the measured gap by 0.5 eV on average, and was usually too wide.", "The remaining notes are on the crystal's structure and ground state.", "The earlier builds can't add it with PAW files that hold 4f electrons in the core. The two runs' gaps are 0.45 eV with the coupling and 0.67 eV without it, and the gap that is given adds that change to the ground state's own."], "on_the_method": {"known_error": "We have no test with 4f electrons held in the core, and in our tests on 54 other crystals with direct gaps over 1.2 eV, it missed the refractive index measured below the gap by 3% on average."}}, "run_times": {"this_property": ["Our DFT code, HSE06 single point with band energies (16 atoms, 3×3×3 k-mesh, bands at 9 k-points): 8.0 min on 16 vCPUs (AMD EPYC).", "Our DFT code, r²SCAN+rVV10 single point with independent-particle optics, 2 runs (16 atoms, 4×4×4 k-mesh): 36 s (1 k-point for the optics, 32 empty bands) and 12 min (95 empty bands) on 4 vCPUs (AMD EPYC).", "Together these used 3.0 vCPU-hours."]}}